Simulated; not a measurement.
{"formula": "Cd2Sn2SbP3", "space_group": "C2", "property": "point defect", "of": {"defect": "Ni on Sn's site"}, "method": {"name": "r²SCAN+rVV10 supercell at one k-point, searched from several starting structures in PBEsol, corrected for its size, and set against HSE06's band edges", "program": "VASP 6.6.1, with our DFT code for the band edges and the permittivity, and pydefect 0.10.1 for the correction", "known_error": "Twenty-nine levels of Ti to Cu, nearly all in tetrahedral semiconductors, were 0.2 eV from measured ones on average, but both in gaps of over 3.5 eV were 0.8 too high; formation energies were 0.5 eV off for Schottky and Frenkel pairs, nearly all in halides, and a like calculation of neutral oxygen vacancies was 0.8 eV off."}, "notes": ["Where Ni has a partly filled d or f shell, its levels are less sure, since r²SCAN misplaces such a shell.", "Only the nearest neighbours are listed, so longer bonds may be left out."], "caution": "Some of these results are doubtful; see the notes after them.", "values": {"host_band_gap_eV": 0.8, "stable_charges": [0, -1], "transition_levels": [{"charges": "0/-1", "above_valence_band_eV": 0.34, "below_conduction_band_eV": 0.46}], "formation_energy_with_fermi_level_at_valence_band_top_eV": {"0": 2.15, "-1": 2.49, "-2": 3.29, "-3": 4.73}, "formation_energy_with_fermi_level_in_mid_gap_eV": 2.09, "growth_for_these_energies": {"favours_the_defect": "most", "chemical_potentials_from_elements_at_0_K_eV": {"Ni": -0.8, "Sn": 0.0}, "in_equilibrium_with": ["the phases into which the crystal would decompose, in its place", "elemental Sn", "solid CdSnP₂ from the Materials Project", "solid CdSnSb₂ from the Materials Project", "solid CdSb from the Materials Project", "solid NiP₂ from the Materials Project"]}, "unpaired_electrons": {"0": 2, "-1": 3}}, "structure": {"cell": {"a": 13.273, "b": 6.029, "c": 6.097, "beta": 116.65}, "sites": [["Cd", "4c", 0.1358, 0, 0.8632], ["Sn", "4c", 0.1286, 0.5332, 0.3909], ["Sb", "2a", 0, 0.2603, 0], ["P", "2b", 0, 0.7672, 0.5], ["P", "4c", 0.2505, 0.2739, 0.7393]], "relaxed_in": "r²SCAN+rVV10", "starting_structure": "a calculated one from the Open Quantum Materials Database"}, "ground_state": {"method": "r²SCAN+rVV10", "program": "our DFT code", "energy_above_hull_meV_per_atom": 25, "magnetic_order": "none"}, "notes_on_the_results": {"notes": ["Charges from +2 to −4 were calculated, in a supercell of 48 atoms whose images lie 11.3 Å apart. There, at one mean-value k-point, away from Γ, VASP relaxed 33 defect structures with PBEsol, and then, with r²SCAN+rVV10, the best at each charge that the defect held. A relaxation stops, often at its first step in the second functional, once it is predicted to gain under 4 meV more in the first or 8 meV in the second, and that gain is counted. One that runs out of steps may have up to 50 meV left. The size correction (after Kumagai and Oba) uses a static permittivity of 13.3 to 14.7 by axis, from our DFT code's perturbation theory with r²SCAN. That functional gives this crystal a direct gap of only 0.48 eV, so the permittivity is a rough one, from a coarse k-mesh that avoids the points of high symmetry.", "Aligned by the mean electrostatic potential, HSE06's valence-band top lies 0.21 eV below r²SCAN+rVV10's, and its conduction-band bottom 0.14 eV above r²SCAN+rVV10's, whose gap is 0.45 eV with the supercell's settings. These values leave out spin–orbit coupling, which narrows the ground state's gap by 0.05 eV. Unless it is said below, a deep level stays put while those edges move, so its depth changes by that edge's shift.", "At a charge of 0 the hole has a wide orbital made of the band's own states, so that hole's energy is counted from the valence-band top, and moves with it from r²SCAN to HSE06.", "At a charge of −1, with three unpaired electrons and 52% of the atoms' spin on one Ni, it has 3 P at 2.22 Å and 1 Sb at 2.52 Å, where Sn had 3 P at 2.54 Å and 1 Sb at 2.77 Å. At a charge of 0, with two unpaired electrons and 53% of the atoms' spin on one Ni, it has 3 P at 2.18 to 2.22 Å and 1 Sb at 2.49 Å, where Sn had 3 P at 2.54 Å and 1 Sb at 2.77 Å.", "These energies put the crystal 25 meV per atom above its competing phases of other formulas, which is within the functional's error, so it is taken as level with them, which narrows the chemical potentials' range or fixes them.", "The following capture's numbers are only for information, and aren't settled, since a carrier has a wide orbital, which so small a cell confines. At a charge of 0 the defect can capture an electron from the conduction-band bottom, which frees 0.46 eV. The atoms then move, by 2.6 amu^½ Å in mass-weighted distance, and give 0.14 eV to phonons, so the emission peaks at 0.32 eV. Of that relaxation, 0.02 eV is the correction for the cell's size, mostly for the ions' polarisation beyond it. The motion and its forces are only those within the cell. By the forces that set off that motion, the phonons' mean energy is 25 meV, and so the Huang–Rhys factor is 5.7. That makes the band 0.14 eV wide at half its height in the cold, and 0.21 eV at 300 K. The two states' parabolas cross 0.18 eV up, which is the classical barrier to capture without light. Any error in HSE06's gap passes into these energies.", "With the Fermi level at the valence-band top, the formation energy is 2.29 eV at a charge of +2, 2.17 eV at +1 and 6.60 eV at −4. By these runs those charges are never stable, and in a larger cell the defect may not keep them.", "The remaining notes are on the crystal's structure and ground state.", "In r²SCAN+rVV10, a gap as narrow as this crystal's is often half the real one, or less."]}, "run_times": {"this_property": ["Our DFT code, r²SCAN single point, 2 runs (8 atoms): 21 s (50 k-points) and 29 s (200 k-points) on 4 vCPUs.", "Our DFT code, r²SCAN single point with band energies, 2 runs (8 atoms, 120 k-points): 11 s (bands at 5 k-points) and 71 s (bands at 180 k-points) on 4 vCPUs.", "Our DFT code, HSE06 single point with band energies (8 atoms, 75 k-points, bands at 1 k-point): 83 s on 16 vCPUs (AMD EPYC).", "Our DFT code, r²SCAN single point with band energies (8 atoms, 5×5×5 k-mesh, bands at 4 k-points): 10 s on 4 vCPUs (AMD EPYC 9R45).", "Our DFT code, r²SCAN DFPT permittivity and Born charges with their ground state (8 atoms, 48 k-points): 8.2 min on 4 vCPUs (Intel Xeon Platinum 8488C).", "Our DFT code, r²SCAN DFPT Γ-point phonons with their ground state (8 atoms, 48 k-points): 40 min on 4 vCPUs (Intel Xeon 6975P-C).", "pydefect, finite-size charge corrections, 37 runs: 2 to 3 s each on 4 vCPUs (AMD EPYC), summing to 75 s.", "Its runs, timed or not, include those on the perfect crystal, and any on an element, but not those behind its hull of competing phases."]}}